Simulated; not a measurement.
{"formula": "Mg6ZrO8", "space_group": "Fm-3m", "property": "point defect", "of": {"defect": "Zr on Mg's site"}, "method": {"name": "r²SCAN supercell at one k-point, searched from several starting structures in PBEsol, relaxed in VASP, given its energies by single points in our DFT code, corrected for its size, and set against HSE06's band edges", "program": "VASP 6.6.1 for the supercells' structures, with our DFT code for their energies, our DFT code for the band edges and the permittivity, and pydefect 0.10.1 for the correction", "known_error": "This sort of defect wasn't checked systematically, but donors' levels deeper than 0.1 eV were 0.4 eV from measured ones on average, and anion vacancies' 0.6 eV; formation energies were 0.5 eV off for Schottky and Frenkel pairs, nearly all in halides, and a like calculation of neutral oxygen vacancies was 0.8 eV off. All those tests but the oxygen vacancies' had VASP's energies for the supercells, and not our DFT code's. The cells weren't relaxed again in our DFT code, which would usually change the energies only slightly. A capture's relaxation and emission peak are more sensitive to that."}, "notes": ["The remaining notes are on the crystal's structure and ground state.", "The gap in r²SCAN is typically 20 to 30% too narrow, by our tests."], "caution": "Some of these results are doubtful; see the notes after them.", "structure": {"cell": {"a": 8.577}, "sites": [["Mg", "24d", 0, 0.25, 0.25], ["Zr", "4a", 0, 0, 0], ["O", "8c", 0.25, 0.25, 0.25], ["O", "24e", 0.2404, 0, 0]], "relaxed_in": "r²SCAN", "starting_structure": "a guess, made by putting other elements into a structure that a learned potential had relaxed, and scaling its cell"}, "values": {"host_band_gap_eV": 6.21, "stable_charges": [2, 1, 0, -1, -2], "transition_levels": [{"charges": "+2/+1", "above_valence_band_eV": 4.55, "below_conduction_band_eV": 1.66}, {"charges": "+1/0", "above_valence_band_eV": 4.94, "below_conduction_band_eV": 1.27}, {"charges": "0/-1", "above_valence_band_eV": 5.44, "below_conduction_band_eV": 0.77}, {"charges": "-1/-2", "above_valence_band_eV": 6.18, "below_conduction_band_eV": 0.03}], "formation_energy_with_fermi_level_at_valence_band_top_eV": {"+2": -7.42, "+1": -2.87, "0": 2.07, "-1": 7.51, "-2": 13.7, "-3": 20.9}, "formation_energy_with_fermi_level_in_mid_gap_eV": -1.21, "growth_for_these_energies": {"favours_the_defect": "most", "chemical_potentials_from_elements_at_0_K_eV": {"Zr": -0.4, "Mg": -0.53}, "in_equilibrium_with": ["the phases into which the crystal would decompose, in its place", "solid MgO from the Materials Project", "solid ZrO (structure by analogy)"]}, "opposite_growth": {"chemical_potentials_from_elements_at_0_K_eV": {"Zr": -9.03, "Mg": -4.85}, "in_equilibrium_with": ["the phases into which the crystal would decompose, in its place", "O₂ gas at 1000 K and 1 bar", "solid MgO from the Materials Project", "solid ZrO₂ from the Materials Project"], "adds_to_formation_energy_eV": 4.32}, "unpaired_electrons": {"+2": 0, "+1": 1, "0": null, "-1": 1, "-2": 0}, "capture_of_a_carrier": {"charge_before": 1, "captures": "hole", "zero_phonon_line_eV": 4.55, "relaxation_energy_eV": null, "mean_phonon_energy_meV": null, "huang_rhys_factor": null, "classical_barrier_to_nonradiative_capture_eV": null, "emission_peak_if_radiative_eV": null, "emission_width_at_300_K_eV": null}}, "ground_state": {"method": "r²SCAN", "program": "our DFT code", "energy_above_hull_meV_per_atom": 139, "magnetic_order": "none"}, "notes_on_the_results": {"notes": ["The perfect crystal gains by a distortion that a defect or a carrier set off in another calculation, so it is probably unstable at 0 K, and these numbers are for the undistorted form.", "Charges from +2 to −4 were calculated, in a supercell of 90 atoms whose images lie 10.5 Å apart. There, at one mean-value k-point, away from Γ, VASP relaxed 26 defect structures with PBEsol, and then, with r²SCAN, the best at each charge that the defect held. A relaxation stops, often at its first step in the second functional, once it is predicted to gain under 4 meV more in the first or 8 meV in the second, and that gain is counted. One that runs out of steps may have up to 50 meV left. The size correction (after Kumagai and Oba) uses a static permittivity of 12.2.", "Aligned by the mean electrostatic potential, HSE06's valence-band top lies 0.87 eV below r²SCAN's, and its conduction-band bottom 0.06 eV above r²SCAN's, whose gap is 5.28 eV with the supercell's settings. Unless it is said below, a deep level stays put while those edges move, so its depth changes by that edge's shift.", "The formation energies and levels are from single points in our DFT code with r²SCAN, at the same k-point, on the structures that VASP relaxed: the perfect cell's and the defect's at charges of +2, +1, 0, −1, −2 and −3. The elements' energies are our DFT code's too, as the chemical potentials are. The structures, the spins, the orbitals that decide which states count and the relaxation that follows a capture are VASP's. So are r²SCAN's own gap and band edges above, and the energy by which the perfect crystal traps a carrier, which therefore compares only roughly with the energies here.", "At a charge of +2, it has 6 O at 2.10 to 2.12 Å, where Mg had 6 O at 2.15 Å. At a charge of +1, with one unpaired electron and 61% of the atoms' spin on one Zr, it has 6 O at 2.14 to 2.22 Å, where Mg had 6 O at 2.15 Å. At a charge of 0, it has 6 O at 2.14 to 2.28 Å, where Mg had 6 O at 2.15 Å. At a charge of −1, with one unpaired electron and 63% of the atoms' spin on one Zr, it has 6 O at 2.23 to 2.32 Å, where Mg had 6 O at 2.15 Å. At a charge of −2, it has 6 O at 2.30 to 2.36 Å and 2 Zr at 2.78 Å, where Mg had 6 O at 2.15 Å.", "These energies put the crystal 139 meV per atom above its competing phases of other formulas, so it is taken as level with them, which narrows the chemical potentials' range or fixes them.", "At a charge of +1 the defect can capture a hole from the valence-band top, which frees 4.55 eV. The energy that the atoms then give to phonons is too sensitive to the small forces that were left on the initial structure, so it isn't given, and nor is what follows from it. Any error in HSE06's gap passes into these energies. Transitions within Zr's own d or f shells weren't calculated. The hole is taken from its band's edge, though by this method it first traps itself in this crystal, by 0.58 eV, which would lower the zero-phonon line by as much.", "Where Zr has a partly filled d or f shell, its levels are less sure, since r²SCAN misplaces such a shell. The spin isn't settled, since with two unpaired electrons the charge of 0 lies only about 0.04 eV higher than with none. That near the conduction-band bottom, and at so high a charge, (−1/−2) may not lie in the gap at all, given the error of the correction for the cell's size.", "O₂ is taken as no richer than at 1000 K and 1 bar, and all else is at 0 K. With the Fermi level less than 3.71 eV above the valence-band top its energy is below zero, so it would form until it had pushed the Fermi level back. No growth is in equilibrium with so unstable a crystal. Its own atoms' chemical potentials are on average 0.14 eV higher than those that are used, and one element's may be many times that, which would shift the formation energies, but not the levels.", "At a charge of −3, where it isn't stable, the last carriers may be the band's own, which only so small a cell holds near the defect. The level (−1/−2) lies inside r²SCAN's own conduction band, and would leave the gap if it moved with that edge to HSE06's. By this method, the last electron at a charge of −2 is bound hardly more deeply, if at all, than one that traps itself in the perfect crystal, which gains 0.56 eV with its self-interaction avoided. So it may belong or pass to the host, and that charge may not be stable. Each charge's spin was chosen at a k-point that splits degenerate levels, and in PBEsol unless another came close there, so a higher one may be the true one. Only the nearest neighbours are listed, so longer bonds may be left out. HSE06 often makes so wide a gap too narrow, by a few tenths of an eV or, in the widest, by over 2 eV, so levels may lie further from one edge or both than is given, and one just inside the true gap may be missed. The edges' error also passes into the formation energies of charged states, and of those with a shallow or localised carrier."]}, "run_times": {"this_property": ["Our DFT code, r²SCAN single point (15 atoms, 4×4×4 k-mesh): 4 s on 4 vCPUs (AMD EPYC).", "Our DFT code, HSE06 single point with band energies (15 atoms, 3×3×3 k-mesh, bands at 1 k-point): 13 s on 16 vCPUs (AMD EPYC).", "Our DFT code, r²SCAN single point with band energies (15 atoms, 5×5×5 k-mesh, bands at 4 k-points): 6 s on 4 vCPUs (AMD EPYC).", "Our DFT code, r²SCAN DFPT Γ-point phonons, permittivity and Born charges with their ground state (15 atoms, 4×4×4 k-mesh, further k-points of its own for the field's response): 17 s on 16 vCPUs (AMD EPYC).", "pydefect, finite-size charge corrections, 27 runs: 2 to 3 s each on 4 vCPUs (AMD EPYC), summing to 57 s.", "Our DFT code, r²SCAN single point, 7 runs (90 atoms, 1 k-point): from 23 s to 47 s (spin-polarised, charged cell) on 4 vCPUs (Intel Xeon), summing to 4.0 min.", "Its runs, timed or not, include those on the perfect crystal, and any on an element, but not those behind its hull of competing phases."]}}